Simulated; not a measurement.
{"formula": "AgAu6Ge", "space_group": "P4/mmm", "property": "relaxed structure and formation energy", "method": {"name": "r²SCAN", "program": "dft", "known_error": "On alloys and other crystals with few anions or none in our tests, it missed measured formation enthalpies by 0.05 eV per atom and volumes by 1.5% on average. Its competing phases and elements may have used any of our builds. Put on one zero, their energies agreed within 0.13 meV per atom in nine of ten, but about one magnetic run in fifty ended in another state."}, "notes": ["A learned potential took the relaxation's first steps, and DFT finished it. No distortion of lower symmetry was looked for, except any that an order of spins or orbitals brings, so the crystal may be unstable against one.", "The values with spin–orbit coupling rest on a further run, with no atom moved. All the others leave it out.", "The hull is built from a list of measured and predicted phases of these elements, in the same method. Most of those were relaxed by a learned potential and then loosely by DFT, which in a few left the potential's cell as it was.", "In our tests the cohesive energies of 22 transition metals missed by 0.4 eV per atom on average, and a compound carries its elements' errors in proportion.", "The states at the Fermi level are averaged over about 0.1 eV.", "A label such as Au1 counts that element's sites, in the structure's order.", "The formation energy is relative to fcc Ag, fcc Au and diamond Ge.", "Our list of phases has no other structure of this formula, so none was compared."], "structure": {"cell": {"a": 4.111, "c": 8.338}, "sites": [["Ag", "1a", 0, 0, 0], ["Au", "1c", 0.5, 0.5, 0], ["Au", "1d", 0.5, 0.5, 0.5], ["Au", "4i", 0, 0.5, 0.2485], ["Ge", "1b", 0, 0, 0.5]], "relaxed_in": "r²SCAN", "before_relaxation": {"source": "a calculated one from the Alexandria database", "space_group": "P4/mmm", "cell": {"a": 4.169, "c": 8.367}, "sites": [["Ag", "1a", 0, 0, 0], ["Au", "1c", 0.5, 0.5, 0], ["Au", "1d", 0.5, 0.5, 0.5], ["Au", "4i", 0, 0.5, 0.2488], ["Ge", "1b", 0, 0, 0.5]]}}, "values": {"formation_energy_eV_per_atom": 0.061, "energy_above_hull_meV_per_atom": 92, "cohesive_energy_eV_per_atom": 3.35, "band_gap_eV": 0.0, "states_at_fermi_level_per_eV_per_atom": 0.31, "unenhanced_sommerfeld_coefficient_mJ_per_K2_per_mol_of_atoms": 0.74, "density_g_per_cm3": 16.05, "volume_Å3_per_atom": 17.61, "magnetic_order": "none", "formation_energy_with_spin_orbit_eV_per_atom": 0.065, "band_gap_with_spin_orbit_eV": 0.0, "states_at_fermi_level_with_spin_orbit_per_eV_per_atom": 0.33, "dimensions_of_bonding": 3, "is_polar": false, "nearest_neighbours_Å": {"Ag–Au": 2.91, "Au–Au": 2.91, "Au–Ge": 2.91}, "neighbours": {"Ag": "12 Au (4 at 2.91 and 8 at 2.92 Å) [cuboctahedron]", "Au1": "4 Ag at 2.91 Å and 8 Au at 2.92 Å [cuboctahedron]", "Au2": "4 Ge at 2.91 Å and 8 Au at 2.94 Å [cuboctahedron]", "Au3": "8 Au (4 at 2.91, 2 at 2.92 and 2 at 2.94 Å), 2 Ag at 2.92 Å and 2 Ge at 2.94 Å [cuboctahedron]", "Ge": "12 Au (4 at 2.91 and 8 at 2.94 Å) [cuboctahedron]"}, "lowest_mixture_of_other_formulas": [{"formula": "AgAu8", "space_group": "I4/mmm", "share_of_atoms": 0.675, "formation_energy_eV_per_atom": -0.028, "structure_is_from": "Alexandria"}, {"formula": "AgAu3", "space_group": "Pm-3m", "share_of_atoms": 0.2, "formation_energy_eV_per_atom": -0.06, "structure_is_from": "the Materials Project"}, {"formula": "Ge", "share_of_atoms": 0.125}], "energy_above_that_mixture_meV_per_atom": 92}, "notes_on_the_results": {"notes": ["No lower state came from starting with parallel spins."]}, "run_times": {"relaxation_and_ground_state": ["The learned potential PET-MAD, first guess at the structure, which DFT may not use (8 atoms): 13 s on 4 vCPUs (AMD EPYC).", "r²SCAN single point, 5 runs (8 atoms): from 8 s (216 k-points, light settings) to 20 s (576 k-points) on 4 vCPUs (AMD EPYC), summing to 69 s.", "r²SCAN relaxation (8 atoms, 294 k-points, 8 steps): 26 s on 4 vCPUs (AMD EPYC).", "r²SCAN relaxation (8 atoms, 576 k-points, 6 steps): 15 s on 16 vCPUs (AMD EPYC).", "r²SCAN single point with band energies (8 atoms, 294 k-points, bands at 160 k-points): 23 s on 4 vCPUs (AMD EPYC).", "r²SCAN single point with density of states (8 atoms, 128 k-points, 1,024-point k-mesh for the density of states): 14 s on 4 vCPUs (AMD EPYC).", "r²SCAN+SOC single point with density of states (8 atoms, 128 k-points, 1,024-point k-mesh for the density of states): 19 s on 16 vCPUs (AMD EPYC).", "Together these used 19 vCPU-minutes."]}}